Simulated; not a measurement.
{"formula": "NbPt8Zn2", "space_group": "C2/m", "property": "electric field gradients and quadrupole couplings", "method": {"name": "r²SCAN", "program": "dft", "known_error": "These runs use's own PAW data, which differ from the ground state's."}, "notes": ["The gradients are for atoms at rest. Vzz is the tensor's principal value of largest size. A coupling is the size of eQVzz/h, for the isotope's tabulated quadrupole moment Q (Stone, IAEA, INDC(NDS)-0833, 2021). A site's number counts its element's sites in the structure's order.", "Spin–orbit coupling is left out, which can move the gradients at and beside Pt. In our tests it moved some heavy elements' by next to nothing, and Bi's in Bi₂Se₃ by over half."], "caution": "Some of these results are doubtful; see the notes after them.", "values": {"sites": {"Nb": {"Vzz_1e21_V_per_m2": -1.7, "asymmetry": 0.55, "isotope": "93Nb", "quadrupole_coupling_size_MHz": 13.1, "highest_NQR_line_MHz": 2.14}, "Pt1": {"Vzz_1e21_V_per_m2": 7.42, "asymmetry": 0.62, "Vzz_axis": "at 48° to its shortest bond (to Zn)"}, "Pt2": {"Vzz_1e21_V_per_m2": 5.21, "asymmetry": 0.5, "Vzz_axis": "at 49° to its shortest bond (to Zn)"}, "Pt3": {"Vzz_1e21_V_per_m2": -13.9, "asymmetry": 0.65, "Vzz_axis": "at 41° to its shortest bond (to Zn)"}, "Pt4": {"Vzz_1e21_V_per_m2": -6.05, "asymmetry": 0.55, "Vzz_axis": "at 44° to its shortest bond (to Zn)"}, "Zn": {"Vzz_1e21_V_per_m2": -2.19, "asymmetry": 0.36, "isotope": "67Zn", "quadrupole_coupling_size_MHz": 6.47, "highest_NQR_line_MHz": 1.9}}}, "structure": {"cell": {"a": 14.071, "b": 3.967, "c": 6.245, "beta": 107.29}, "sites": [["Nb", "2a", 0, 0, 0], ["Pt", "4i", 0.0979, 0, 0.453], ["Pt", "4i", 0.1822, 0, 0.9255], ["Pt", "4i", 0.3619, 0, 0.8137], ["Pt", "4i", 0.4541, 0, 0.2748], ["Zn", "4i", 0.2778, 0, 0.3623]], "relaxed_in": "r²SCAN", "starting_structure": "a calculated one from the Alexandria database"}, "ground_state": {"method": "r²SCAN", "program": "dft", "energy_above_hull_meV_per_atom": 84, "magnetic_order": "none"}, "notes_on_the_results": {"notes": ["By Löwdin's projections in the DFT code, Pt1's d orbitals hold 9.11 electrons, and dxy + dx²−y² − (dxz + dyz)/2 − dz² is −0.01, with z along the axis of Vzz; Pt3's d orbitals hold 9.05 electrons, and dxy + dx²−y² − (dxz + dyz)/2 − dz² is −0.01, with z along the axis of Vzz; Pt4's d orbitals hold 9.00 electrons, and dxy + dx²−y² − (dxz + dyz)/2 − dz² is −0.05, with z along the axis of Vzz. These counts move charge from anions to cations, so they compare only between sites with like neighbours, and to about 0.03 electron. A positive imbalance makes Vzz more positive, but uneven p orbitals, which aren't counted, often outweigh it.", "The gradient at Pt1, Pt2, Pt3 and Pt4 is what is left of large parts that cancel.", "At Nb and Zn, a coarser mesh of k-points may change the gradient by up to a quarter, or by 0.04 × 10²¹ V/m² where it is small.", "We haven't compared a gradient at Pt1, Pt2, Pt3 and Pt4 with measurement, so the known error doesn't cover it."]}, "run_times": {"this_property": ["r²SCAN single point with electric field gradients (11 atoms, 1,250 k-points): 68 s on 16 vCPUs (Intel Xeon).", "r²SCAN single point with electric field gradients on a coarser k-mesh as a check (11 atoms, 600 k-points): 52 s on 4 vCPUs (Intel Xeon).", "r²SCAN single point (11 atoms, 600 k-points): 34 s on 16 vCPUs (Intel Xeon).", "Together these used 31 vCPU-minutes."]}}